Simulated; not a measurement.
{"series": "Fluorite oxides with 2 La on cation sites and 1 anion vacancy, in a cell of 32 formula units, as a (111) film at +1% strain", "what_changes": "the host", "about": "These values are gathered from the members' own records, and the series may have further members that aren't given here. A pair of members is compared in the methods that have both. The methods disagree on it if two put it in opposite orders, each by more than any stated margin, and it's otherwise too close to tell if one is within that margin. Signs are counted likewise. A percentage is null where the mean size is within the margin. Agreement between methods doesn't show that they're right.", "quantities": [{"quantity": "the monoclinic (P2₁/c) phase's energy over that of the polar phase in the film's named orientation, in meV per formula unit"}, {"quantity": "the tetragonal (P4₂/nmc) phase's energy over that of the polar phase in the film's named orientation, in meV per formula unit"}, {"quantity": "the best-oriented polar phase's energy over that of the polar phase in the film's named orientation, in meV per formula unit"}, {"quantity": "the polar phase's gap, in eV", "methods_and_checks": ["DFT, from structures that the learned potential PET-MAD proposed. Each semilocal functional has its own relaxations, and any other method is a single point on those of r²SCAN+rVV10. A film is a bulk cell, strained from its own composition's stress-free polar phase. The gap counts a defect's level. The nearest checks against measurements follow. The HSE06 gap, against a film of Hf0.5Zr0.5O2: 6% too high on 1 value (mark 10%). This met our marks."], "members": [{"member": "Hf0.5Zr0.5O2", "r²SCAN+rVV10": 3.94, "r²SCAN": 3.98, "PBEsol": 3.48, "LDA": 3.46, "HSE06": 5.01}, {"member": "HfO2", "r²SCAN+rVV10": 4.0, "r²SCAN": 4.04, "PBEsol": 3.52, "LDA": 3.5, "HSE06": 5.07}, {"member": "ZrO2", "r²SCAN+rVV10": 3.85, "r²SCAN": 3.89, "PBEsol": 3.41, "LDA": 3.39, "HSE06": 4.92}], "agreement": {"margin": 0.03, "all methods": {"on_each_member's_sign": {"agree": 3, "disagree": 0}, "on_each_pair's_order": {"agree": 3, "disagree": 0}}, "r²SCAN against r²SCAN+rVV10": {"on_each_member's_sign": {"agree": 3, "disagree": 0}, "on_each_pair's_order": {"agree": 3, "disagree": 0}, "mean_difference": 0.04, "mean_absolute_difference_as_percent_of_the_mean_size": 1.0, "mean_absolute_difference_in_changes_between_members_as_percent_of_their_mean_size": 0.0}, "PBEsol against r²SCAN+rVV10": {"on_each_member's_sign": {"agree": 3, "disagree": 0}, "on_each_pair's_order": {"agree": 3, "disagree": 0}, "mean_difference": -0.46, "mean_absolute_difference_as_percent_of_the_mean_size": 11.7, "mean_absolute_difference_in_changes_between_members_as_percent_of_their_mean_size": 26.7}, "LDA against r²SCAN+rVV10": {"on_each_member's_sign": {"agree": 3, "disagree": 0}, "on_each_pair's_order": {"agree": 3, "disagree": 0}, "mean_difference": -0.48, "mean_absolute_difference_as_percent_of_the_mean_size": 12.2, "mean_absolute_difference_in_changes_between_members_as_percent_of_their_mean_size": 26.7}, "HSE06 against r²SCAN+rVV10": {"on_each_member's_sign": {"agree": 3, "disagree": 0}, "on_each_pair's_order": {"agree": 3, "disagree": 0}, "mean_difference": 1.07, "mean_absolute_difference_as_percent_of_the_mean_size": 27.2, "mean_absolute_difference_in_changes_between_members_as_percent_of_their_mean_size": 0.0}}}, {"quantity": "the barrier to uniform reversal by the tetragonal structure, in meV per formula unit"}, {"quantity": "the barrier to uniform reversal across the cation planes, in meV per formula unit"}, {"quantity": "the barrier on the lowest free path found, in meV per formula unit"}, {"quantity": "the polarisation that reverses by the tetragonal structure, in μC/cm²", "methods_and_checks": ["DFT, from structures that the learned potential PET-MAD proposed. Each semilocal functional has its own relaxations, and any other method is a single point on those of r²SCAN+rVV10. A film is a bulk cell, strained from its own composition's stress-free polar phase. The nearest checks against measurements follow, for r²SCAN+rVV10. The polarisation by the tetragonal route, against spontaneous ones inferred from Y-doped HfO2 films: 12% off on 3 values (mark 20%). This met our marks. That polarisation, against √3 times the remanent one of (111) HfO2 films with Ce, Y or Zr: 2.1 times as large on 5 values (mark 20%); the changes are 46% off; 2 of 2 go the right way. This missed our marks. A remanent value counts only the part of a film that is polar and switches."], "members": [{"member": "Hf0.5Zr0.5O2", "r²SCAN+rVV10": 45.2, "r²SCAN": 43.1, "PBEsol": 45.6, "LDA": 47.6}, {"member": "HfO2", "r²SCAN+rVV10": 45.7, "r²SCAN": 43.6, "PBEsol": 46.0, "LDA": 48.5}, {"member": "ZrO2", "r²SCAN+rVV10": 43.7, "r²SCAN": 41.6, "PBEsol": 44.6, "LDA": 45.2}], "agreement": {"margin": 0.3, "all methods": {"on_each_member's_sign": {"agree": 3, "disagree": 0}, "on_each_pair's_order": {"agree": 3, "disagree": 0}}, "r²SCAN against r²SCAN+rVV10": {"on_each_member's_sign": {"agree": 3, "disagree": 0}, "on_each_pair's_order": {"agree": 3, "disagree": 0}, "mean_difference": -2.1, "mean_absolute_difference_as_percent_of_the_mean_size": 4.7, "mean_absolute_difference_in_changes_between_members_as_percent_of_their_mean_size": 0.0}, "PBEsol against r²SCAN+rVV10": {"on_each_member's_sign": {"agree": 3, "disagree": 0}, "on_each_pair's_order": {"agree": 3, "disagree": 0}, "mean_difference": 0.533, "mean_absolute_difference_as_percent_of_the_mean_size": 1.2, "mean_absolute_difference_in_changes_between_members_as_percent_of_their_mean_size": 30.0}, "LDA against r²SCAN+rVV10": {"on_each_member's_sign": {"agree": 3, "disagree": 0}, "on_each_pair's_order": {"agree": 3, "disagree": 0}, "mean_difference": 2.23, "mean_absolute_difference_as_percent_of_the_mean_size": 5.0, "mean_absolute_difference_in_changes_between_members_as_percent_of_their_mean_size": 65.0}}}, {"quantity": "the polarisation that reverses across the cation planes, in μC/cm²", "methods_and_checks": ["DFT, from structures that the learned potential PET-MAD proposed. Each semilocal functional has its own relaxations, and any other method is a single point on those of r²SCAN+rVV10. A film is a bulk cell, strained from its own composition's stress-free polar phase. The nearest checks against measurements follow, for r²SCAN+rVV10. The polarisation by the tetragonal route, against spontaneous ones inferred from Y-doped HfO2 films: 12% off on 3 values (mark 20%). This met our marks. That polarisation, against √3 times the remanent one of (111) HfO2 films with Ce, Y or Zr: 2.1 times as large on 5 values (mark 20%); the changes are 46% off; 2 of 2 go the right way. This missed our marks. A remanent value counts only the part of a film that is polar and switches."], "members": [{"member": "Hf0.5Zr0.5O2", "r²SCAN+rVV10": 66.8, "r²SCAN": 68.3, "PBEsol": 67.1, "LDA": 66.8}, {"member": "HfO2", "r²SCAN+rVV10": 67.8, "r²SCAN": 69.3, "PBEsol": 67.9, "LDA": 67.4}, {"member": "ZrO2", "r²SCAN+rVV10": 67.0, "r²SCAN": 68.6, "PBEsol": 67.3, "LDA": 67.3}], "agreement": {"margin": 0.3, "all methods": {"on_each_member's_sign": {"agree": 3, "disagree": 0}, "on_each_pair's_order": {"agree": 1, "disagree": 0, "too_close_to_tell": 2}}, "r²SCAN against r²SCAN+rVV10": {"on_each_member's_sign": {"agree": 3, "disagree": 0}, "on_each_pair's_order": {"agree": 2, "disagree": 0, "too_close_to_tell": 1}, "mean_difference": 1.53, "mean_absolute_difference_as_percent_of_the_mean_size": 2.3, "mean_absolute_difference_in_changes_between_members_as_percent_of_their_mean_size": 10.0}, "PBEsol against r²SCAN+rVV10": {"on_each_member's_sign": {"agree": 3, "disagree": 0}, "on_each_pair's_order": {"agree": 2, "disagree": 0, "too_close_to_tell": 1}, "mean_difference": 0.233, "mean_absolute_difference_as_percent_of_the_mean_size": 0.3, "mean_absolute_difference_in_changes_between_members_as_percent_of_their_mean_size": 20.0}, "LDA against r²SCAN+rVV10": {"on_each_member's_sign": {"agree": 3, "disagree": 0}, "on_each_pair's_order": {"agree": 1, "disagree": 0, "too_close_to_tell": 2}, "mean_difference": -0.0333, "mean_absolute_difference_as_percent_of_the_mean_size": 0.3, "mean_absolute_difference_in_changes_between_members_as_percent_of_their_mean_size": 70.0}}}]}